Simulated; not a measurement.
{"formula": "C28H34CdN6O10", "space_group": "P-1", "property": "band gap", "method": {"name": "HSE06, without phonons or spin–orbit coupling, but for the values that name the coupling", "program": "dft", "known_error": "In our tests on crystals other than halides to which it gave 4 to 6 eV, HSE06 missed 14 measured band gaps by 0.4 eV on average, nearly always too narrow, and 28 edges of absorption by as much, either way."}, "notes": ["HSE06's band edges were sought on its k-mesh, at points where the ground state's bands lie at or near their edges, and where its own levels pointed to a narrower gap. So a place that symmetry doesn't fix is usually taken from those bands, and is only rough.", "Coordinates of k are in the reciprocal axes of the conventional cell."], "values": {"band_gap_eV": 4.46, "gap_type": "indirect, but nearly direct", "valence_top_at": "zone-boundary point k = (0.5, 0.5, 0.5)", "conduction_bottom_at": "near k = (0.37, 0.46, 0.27)", "least_direct_gap_eV": 4.47, "least_direct_gap_at": "near k = (0.37, 0.46, 0.27)", "band_gap_with_spin_orbit_eV": 4.46}, "structure": {"cell": {"a": 5.626, "b": 9.519, "c": 13.87, "alpha": 75.02, "beta": 89.6, "gamma": 84.14}, "sites": [["N", "2i", 0.109, 0.8123, 0.139], ["N", "2i", 0.2655, 0.4383, 0.3729], ["N", "2i", 0.3643, 0.9763, 0.3919], ["H", "2i", 0.0165, 0.7648, 0.7266], ["H", "2i", 0.0713, 0.0776, 0.683], ["H", "2i", 0.0779, 0.3073, 0.5445], ["H", "2i", 0.1257, 0.4908, 0.7332], ["H", "2i", 0.13, 0.1261, 0.3617], ["H", "2i", 0.1438, 0.3632, 0.3752], ["H", "2i", 0.2111, 0.2696, 0.874], ["H", "2i", 0.2084, 0.4587, 0.1232], ["H", "2i", 0.197, 0.8381, 0.5068], ["H", "2i", 0.2268, 0.8605, 0.8835], ["H", "2i", 0.2849, 0.4813, 0.94], ["H", "2i", 0.4357, 0.8772, 0.1667], ["H", "2i", 0.4362, 0.9019, 0.7179], ["H", "2i", 0.4685, 0.8926, 0.9298], ["H", "2i", 0.4562, 0.3261, 0.1536], ["H", "2i", 0.4611, 0.647, 0.0263], ["H", "2i", 0.4503, 0.3376, 0.692], ["Cd", "1a", 0, 0, 0], ["C", "2i", 0.0037, 0.5879, 0.2458], ["C", "2i", 0.0445, 0.289, 0.8317], ["C", "2i", 0.154, 0.2548, 0.0955], ["C", "2i", 0.223, 0.5653, 0.2978], ["C", "2i", 0.2292, 0.1005, 0.6389], ["C", "2i", 0.233, 0.2267, 0.5621], ["C", "2i", 0.3158, 0.7928, 0.1904], ["C", "2i", 0.3136, 0.3733, 0.0973], ["C", "2i", 0.3598, 0.8536, 0.4647], ["C", "2i", 0.3805, 0.6729, 0.2697], ["C", "2i", 0.426, 0.4384, 0.9972], ["C", "2i", 0.4339, 0.0023, 0.6588], ["C", "2i", 0.4435, 0.2509, 0.5096], ["C", "2i", 0.469, 0.3873, 0.4303], ["O", "2i", 0.0131, 0.2143, 0.3451], ["O", "2i", 0.044, 0.7439, 0.8619], ["O", "2i", 0.2311, 0.1589, 0.0504], ["O", "2i", 0.3087, 0.9369, 0.9031], ["O", "2i", 0.3452, 0.5542, 0.58]], "relaxed_in": "r²SCAN+rVV10", "starting_structure": "a measured one from the Crystallography Open Database"}, "ground_state": {"method": "r²SCAN+rVV10", "program": "dft", "energy_above_hull_meV_per_atom": 151, "band_gap_eV": 3.54, "magnetic_order": "none"}, "notes_on_the_results": {"notes": ["At their nearest, the two edges' k-points lie 0.18 Å⁻¹ apart.", "Spin–orbit coupling doesn't change the gap in r²SCAN on this structure, and so is taken not to change HSE06's."]}, "run_times": {"this_property": ["HSE06 single point with band energies (79 atoms, 12 k-points, bands at 6 k-points): 41 s on 32 vCPUs (AMD EPYC).", "r²SCAN single point, 2 runs (79 atoms): 11 s (16 k-points) and 28 s (72 k-points) on 16 vCPUs (AMD EPYC).", "r²SCAN single point with band energies, 3 runs (79 atoms, 16 k-points): from 17 s (bands at 15 k-points) to 36 s (bands at 82 k-points) on 16 vCPUs (AMD EPYC), summing to 84 s.", "r²SCAN+SOC single point with band energies (79 atoms, 16 k-points, with a search for the band edges over many further k-points): 36 s on 16 vCPUs (AMD EPYC).", "Together these used 64 vCPU-minutes.", "Of these, the runs added for a study of the band edges with spin–orbit coupling (methods run: r²SCAN, r²SCAN+SOC) used 42 vCPU-minutes.", "A calculation may also rest on runs that weren't added for it."]}}